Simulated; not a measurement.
{"formula": "Ga2O3", "space_group": "C2/m", "property": "point defect", "of": {"defect": "Sn on Ga's site", "site": ["Ga", "4i", 0.3413, 0, 0.1855]}, "method": {"name": "HSE06 supercell at one k-point, with the atoms relaxed from where r²SCAN left them after a search in PBEsol, and corrected for its size, with r²SCAN's changes of energy in a larger supercell of 160 atoms", "program": "VASP 6.6.1, with our DFT code for the band gap and the permittivities, and pydefect 0.10.1 for the correction", "known_error": "Twenty donors' levels were 0.13 eV from measured ones on average, but the eight deeper than 0.1 eV were 0.3 off and the worst 1.2; those tests had no larger supercell and no relaxation in the hybrid."}, "notes": ["Only the nearest neighbours are listed, so longer bonds may be left out. An element's sites are numbered in the order in which the structure lists them.", "The remaining notes are on the crystal's structure and ground state.", "The gap in r²SCAN is typically 20 to 30% too narrow, by our tests."], "caution": "Some of these results are doubtful; see the notes after them.", "structure": {"cell": {"a": 12.255, "b": 3.039, "c": 5.808, "beta": 103.81}, "sites": [["Ga", "4i", 0.0905, 0, 0.2948], ["Ga", "4i", 0.3413, 0, 0.1855], ["O", "4i", 0.1642, 0, 0.6092], ["O", "4i", 0.1733, 0, 0.0635], ["O", "4i", 0.4963, 0, 0.7562]], "relaxed_in": "r²SCAN", "starting_structure": "a measured one from the Crystallography Open Database"}, "values": {"host_band_gap_eV": 4.21, "stable_charges": [1, 0], "transition_levels": [{"charges": "+1/0", "above_valence_band_eV": 4.18, "below_conduction_band_eV": 0.03, "kind": "shallow donor"}]}, "measured": ["Measured on Ga2O3 (β, C2/m): defect level below the conduction band 10 meV (for Sn, donor, activation energy).", "Measured on Ga2O3 (β, C2/m): defect level below the conduction band 0.01 eV (for Sn, donor, activation energy)."], "ground_state": {"method": "r²SCAN", "program": "our DFT code", "energy_above_hull_meV_per_atom": 0, "magnetic_order": "none"}, "notes_on_the_results": {"notes": ["Charges from +1 to −1 were calculated, in a supercell of 80 atoms whose images lie 9.5 Å apart. There, at one mean-value k-point, away from Γ, VASP relaxed 26 defect structures with PBEsol, and then, with r²SCAN, the best at each charge that the defect held. A relaxation stops, often at its first step in the second functional, once it is predicted to gain under 4 meV more in the first or 8 meV in the second, and that gain is counted. One that runs out of steps may have up to 50 meV left. The size correction (after Kumagai and Oba) uses a static permittivity of 10.0 to 12.4 by axis. Each of two sites of Ga had its own search through the charges. The numbers here are for the site Ga2, on which the defect costs least in r²SCAN, to within 0.05 eV, at a charge of +1.", "VASP then relaxed the perfect cell and three of the defect's structures in HSE06, on the same lattice. The perfect cell's atoms moved by up to 0.01 Å, which gained 0.03 eV, and the defect's structures were given the same moves beforehand. The valence-band top is the perfect cell's highest level, moved by r²SCAN's step from its k-point to the true top. The gap of 4.21 eV is HSE06's by our DFT code on r²SCAN's structure, plus the 0.03 eV by which relaxing widened it at the cell's k-point.", "With r²SCAN, VASP also relaxed the states that are stable or nearly so in a larger supercell, of 160 atoms whose images lie 12.2 Å apart, and corrected them likewise. That changed their energies by −0.01 eV at +1. HSE06 wasn't run in that cell, and its energies at those charges are given the same changes.", "As the Fermi level rises through the gap, the defect's charge goes from +1 to 0. (+1/0) is shallow: no deeper state of its electron was found, and a hydrogen-like model with a calculated band mass of 0.26 free-electron masses binds it by roughly 0.03 eV. No negative state was found to be stable in the gap.", "Counting from the valence-band top, the study from r²SCAN's energies, in HSE06's gap of 4.18 eV on r²SCAN's structure, has (+1/0) shallow, about 0.03 eV from the conduction-band bottom by a hydrogen-like model.", "At a charge of +1, it has 6 O at 2.00 to 2.10 Å, where Ga had 6 O at 1.94 to 2.08 Å.", "In HSE06 some of the charge is in a band at a charge of 0, so that state is left out.", "The defect's own relaxation in HSE06 gained 0.02 eV at +1 and 0.06 eV at −1.", "At a charge of −1 the extra electrons spread widely from each of the search's usual starting structures that settled in PBEsol, whose conduction band lies too low. So four distorted starting structures were relaxed again at a k-point where that band lies 1.18 eV higher. The lowest structure that kept those electrons localised was relaxed in r²SCAN at the usual k-point, and kept them there too.", "The levels on the other site are only for information, and are from r²SCAN's energies in the first supercell, counted from HSE06's valence-band top. On Ga1 it costs 0.96 eV more in mid-gap, and has (+1/0) at 3.86 eV.", "These further numbers aren't settled. A state at a charge of 0 isn't counted, since some of the charge is in a band. If it is counted, then by HSE06's own states, at +1, 0 and −1, (+1/0) lies 0.44 eV inside the conduction band. The energy of so spread an electron depends on the cell. At its one k-point, the perfect crystal's lowest empty level lies 0.88 eV above the conduction-band bottom, and the electron gains up to 0.16 eV by exchange with itself.", "A shallow level's depth isn't the hybrid's own, since the model takes its mass and permittivity from the study in r²SCAN. HSE06 often makes so wide a gap too narrow, by a few tenths of an eV or, in the widest, by over 2 eV, so levels may lie further from one edge or both than is given, and one just inside the true gap may be missed."]}, "run_times": {"this_property": ["Our DFT code, r²SCAN single point (10 atoms, 96 k-points): 14 s on 4 vCPUs (Intel Xeon).", "Our DFT code, HSE06 single point with band energies (10 atoms, 72 k-points, bands at 5 k-points): 32 s on 16 vCPUs (Intel Xeon).", "Our DFT code, r²SCAN single point with band energies (10 atoms, 200 k-points, bands at 4 k-points): 5 s on 4 vCPUs (Intel Xeon).", "Our DFT code, r²SCAN DFPT Γ-point phonons, permittivity and Born charges with their ground state (10 atoms, 96 k-points, further k-points of its own for the field's response): 20 s on 16 vCPUs (Intel Xeon).", "pydefect, finite-size charge corrections, 38 runs: 2 to 4 s each on 4 vCPUs (AMD EPYC), summing to 83 s.", "Its runs, timed or not, include those on the perfect crystal, and the semilocal search for the defect's structures."]}}